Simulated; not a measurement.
{"formula": "HfTiCo2Bi2", "space_group": "Pm", "property": "band gap", "method": {"name": "HSE06, without phonons or spin–orbit coupling, but for the values that name the coupling", "program": "dft", "known_error": "In our tests on eight compounds of Cr, Fe, Co or Ni without moments, HSE06's gap was always wider than the measured one, by 0.5 to 2.3 eV, about as much as it lay above plain r²SCAN's."}, "notes": ["The change that spin–orbit coupling makes to the gap is from HSE06 made self-consistent with it.", "Coordinates of k are in the reciprocal axes of the conventional cell.", "The remaining notes are on the crystal's structure and ground state.", "r²SCAN puts the magnetic metals Cr, Fe and Co too low in energy beside many of their compounds, so one that has been made can seem unstable, most of all where that element is among its competing phases."], "structure": {"cell": {"a": 8.587, "b": 4.296, "c": 12.88, "beta": 109.47}, "sites": [["Hf", "1a", 0, 0, 0], ["Hf", "1a", 0.2508, 0, 0.5005], ["Hf", "1a", 0.5007, 0, 0.0015], ["Hf", "1b", 0.1253, 0.5, 0.7504], ["Ti", "1a", 0.7486, 0, 0.4984], ["Ti", "1b", 0.3765, 0.5, 0.2514], ["Ti", "1b", 0.6236, 0.5, 0.7481], ["Ti", "1b", 0.8743, 0.5, 0.2499], ["Co", "1a", 0.187, 0, 0.8755], ["Co", "1a", 0.4401, 0, 0.3738], ["Co", "1a", 0.6873, 0, 0.8726], ["Co", "1a", 0.9341, 0, 0.3742], ["Co", "1b", 0.0631, 0.5, 0.1291], ["Co", "1b", 0.317, 0.5, 0.6257], ["Co", "1b", 0.566, 0.5, 0.1292], ["Co", "1b", 0.8082, 0.5, 0.6224], ["Bi", "1a", 0.1255, 0, 0.2514], ["Bi", "1a", 0.3794, 0, 0.7504], ["Bi", "1a", 0.6266, 0, 0.2524], ["Bi", "1a", 0.8686, 0, 0.7461], ["Bi", "1b", 0.252, 0.5, 0.0043], ["Bi", "1b", 0.5033, 0.5, 0.4983], ["Bi", "1b", 0.7501, 0.5, -0.0002], ["Bi", "1b", 0.9945, 0.5, 0.4977]], "relaxed_in": "r²SCAN", "starting_structure": "a calculated one from the Open Quantum Materials Database"}, "values": {"band_gap_eV": 1.17, "gap_type": "direct", "valence_top_at": "Γ", "conduction_bottom_at": "Γ", "least_direct_gap_eV": 1.17, "band_gap_with_spin_orbit_eV": 1.13, "gap_type_with_spin_orbit": "indirect, but nearly direct", "least_direct_gap_with_spin_orbit_eV": 1.14}, "ground_state": {"method": "r²SCAN", "program": "dft", "energy_above_hull_meV_per_atom": 8, "band_gap_eV": 1.05, "band_gap_with_spin_orbit_eV": 1.02, "magnetic_order": "none"}, "notes_on_the_results": {"notes": ["The conduction bands are as low at the zone-boundary point k = (0, 0.5, 0.5), to within 0.01 eV."]}, "run_times": {"this_property": ["HSE06 single point with band energies (24 atoms, 50 k-points, bands at 7 k-points): 1.8 min on 32 vCPUs (AMD EPYC).", "HSE06 single point with band energies (24 atoms, 12 k-points, bands at 1 k-point): 40 s on 16 vCPUs (AMD EPYC).", "HSE06+SOC single point with band energies (24 atoms, 12 k-points, bands at 1 k-point): 4.8 min on 32 vCPUs (AMD EPYC).", "Together these used 3.7 vCPU-hours."]}}